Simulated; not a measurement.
{"formula": "Ni9InSb2", "space_group": "P4/mmm", "property": "plasma frequency and Fermi velocity", "method": {"name": "r²SCAN", "program": "The DFT code and BoltzTraP2 26.3.1", "known_error": "In our tests on 28 metals, its plasma frequencies missed the measured ones by 13% in the median and were mostly too high, most of all in the magnets Fe and FeSn, at 1.7 and 2.6 times the measured."}, "notes": ["BoltzTraP2 interpolated the bands from 355 irreducible k-points. The sums over the Fermi surface are at 300 K, without spin–orbit coupling. The plasma frequency is Drude's, unscreened. All electrons are taken to have one mean free path λ, which isn't calculated. Correlations that make electrons heavier are left out."], "structure": {"cell": {"a": 3.691, "c": 11.059}, "sites": [["Ni", "1a", 0, 0, 0], ["Ni", "2e", 0, 0.5, 0.5], ["Ni", "2g", 0, 0, 0.3372], ["Ni", "4i", 0, 0.5, 0.1696], ["In", "1c", 0.5, 0.5, 0], ["Sb", "2h", 0.5, 0.5, 0.331]], "relaxed_in": "r²SCAN", "starting_structure": "a calculated one from the Alexandria database"}, "values": {"plasma_frequency_eV": 2.42, "rms_fermi_velocity_1e5_m_per_s": 2.83, "resistivity_times_mean_free_path_1e-16_ohm_m2": 25.0, "lowest_plasma_frequency_eV": 2.03, "highest_plasma_frequency_eV": 2.59, "resistivity_times_mean_free_path_along_best_axis_1e-16_ohm_m2": 21.9, "resistivity_times_mean_free_path_along_worst_axis_1e-16_ohm_m2": 34.8}, "ground_state": {"method": "r²SCAN", "program": "dft", "energy_above_hull_meV_per_atom": 31, "magnetic_order": "none"}, "notes_on_the_results": {"notes": ["The plasma frequency is 2.59 eV in the ab plane and 2.03 along c, with a root mean square of 2.42. On their own k-mesh, these sums have 0.35 states per eV and atom at the Fermi level.", "The resistivity times λ is 21.9 × 10⁻¹⁶ Ω m² in the ab plane and 34.8 along c, with a harmonic mean of 25.0."]}, "run_times": {"this_property": ["r²SCAN single point with band energies (12 atoms, 288 k-points, bands at 60 k-points): 23 s on 4 vCPUs (AMD EPYC).", "r²SCAN single point with band energies, 4 runs (12 atoms, 288 k-points): from 11 s (bands at 140 k-points) to 21 s (bands at 320 k-points) on 16 vCPUs (AMD EPYC), summing to 68 s.", "BoltzTraP2, band interpolation and Boltzmann transport, 3 runs (12 atoms, 10 bands): from 3 s (60 irreducible k-points) to 5 s (355 irreducible k-points) on 4 vCPUs (AMD EPYC), summing to 11 s.", "Together these used 20 vCPU-minutes."]}}